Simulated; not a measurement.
{"formula": "Sr2CaAg3Bi4", "space_group": "P-4m2", "property": "plasma frequency and Fermi velocity", "method": {"name": "r²SCAN+rVV10", "program": "The DFT code and BoltzTraP2 26.3.1", "known_error": "In our tests on 28 metals, its plasma frequencies missed the measured ones by 13% in the median and were mostly too high, most of all in the magnets Fe and FeSn, at 1.7 and 2.6 times the measured."}, "notes": ["BoltzTraP2 interpolated the bands from 192 irreducible k-points. The sums over the Fermi surface are at 300 K, without spin–orbit coupling. The plasma frequency is Drude's, unscreened. All electrons are taken to have one mean free path λ, which isn't calculated. Correlations that make electrons heavier are left out."], "values": {"plasma_frequency_eV": 3.9, "rms_fermi_velocity_1e5_m_per_s": 11.6, "resistivity_times_mean_free_path_1e-16_ohm_m2": 40.3, "lowest_plasma_frequency_eV": 0.96, "highest_plasma_frequency_eV": 4.73, "resistivity_times_mean_free_path_along_best_axis_1e-16_ohm_m2": 27.9, "resistivity_times_mean_free_path_along_worst_axis_1e-16_ohm_m2": 350}, "structure": {"cell": {"a": 4.856, "c": 12.565}, "sites": [["Sr", "2g", 0, 0.5, 0.2702], ["Ca", "1a", 0, 0, 0], ["Ag", "1b", 0.5, 0.5, 0], ["Ag", "2g", 0, 0.5, 0.6317], ["Bi", "1c", 0.5, 0.5, 0.5], ["Bi", "1d", 0, 0, 0.5], ["Bi", "2g", 0, 0.5, 0.8512]], "relaxed_in": "r²SCAN+rVV10", "starting_structure": "a calculated one from the Alexandria database"}, "ground_state": {"method": "r²SCAN+rVV10", "program": "dft", "energy_above_hull_meV_per_atom": 84, "magnetic_order": "none"}, "notes_on_the_results": {"notes": ["The plasma frequency is 4.73 eV in the ab plane and 0.96 along c, with a root mean square of 3.90. On their own k-mesh, these sums have 0.13 states per eV and atom at the Fermi level.", "The resistivity times λ is 27.9 × 10⁻¹⁶ Ω m² in the ab plane and 350 along c, with a harmonic mean of 40.3."]}, "run_times": {"this_property": ["r²SCAN+rVV10 single point with band energies, 5 runs (10 atoms, 144 k-points): from 12 s (bands at 40 k-points) to 41 s (bands at 320 k-points) on 16 vCPUs (AMD EPYC), summing to 2.2 min.", "BoltzTraP2, band interpolation and Boltzmann transport, 3 runs (10 atoms, 3 bands): from 5 s (40 irreducible k-points) to 6 s (192 irreducible k-points) on 4 vCPUs (AMD EPYC), summing to 17 s.", "Together these used 37 vCPU-minutes."]}}